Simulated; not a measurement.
{"formula": "CoIr7", "space_group": "Fm-3m", "property": "barrier to an atom's migration", "of": {"atom": "Ir", "mechanism": "vacancy", "path": "the easiest"}, "method": {"name": "r²SCAN in a supercell, on paths from nudged elastic bands in the learned potential PET-OMat", "program": "The DFT code, with UPET 0.3.1 and ASE 3.30 for the paths", "known_error": ""}, "notes": ["The barrier is the least energy, above the lowest form of one isolated vacancy, at which the hops that were found join into an endless path. The energy to make the vacancy, its binding to other defects, and zero-point motion are left out.", "The supercell has 64 atoms and repeats every 10.8 Å, with the crystal's lattice held. The vacancy is neutral, since the crystal is a metal.", "The potential's own figures come from structures that the learned potential PET-OMat relaxed and DFT didn't. The potential was trained on PBE.", "PET-OMat takes no spins as input, and learned mostly from parallel ones.", "An element's sites are numbered in the order in which the structure lists them.", "Fixed settings of the search for hops, unless a run says otherwise: BFGS relaxes the defect's forms to 0.015 eV/Å or for 150 steps, whichever comes first. Each hop is first relaxed halfway along, in up to 5 of the roomiest ways past the atoms in between. Only hops that may bear on a barrier, and a few more, get a band, by one of those ways. Another way gets one only if its middle lies below that band's top, so a lower way can be missed. A band starts with 5 to 9 images between its ends, and has springs of 1 eV/Å² and the improved tangent. FIRE moves it to 0.3 eV/Å or for 25 steps, and then, with its top image climbing and looser limits for the others, to 0.04 eV/Å or for 80 steps. A band that passes a resting place is split there. A top image that hasn't settled is then moved on its own, by BFGS. A hop is given up if its ends relax to other places, if over 0.12 eV/Å is left on its top image, or if an atom jumps over 2.2 Å between images. In a larger cell BFGS relaxes each form and saddle to 0.01 eV/Å or for 110 steps, with a saddle kept from moving along its unstable mode, or along its band if none is found. It counts as lost there if its fastest atom's distance to one of its 4 nearest neighbours changes by over 0.3 Å. Any band still running 120 minutes into the search is stopped, and so is any relaxation at 180 minutes.", "Fixed settings of the denser bands in PET-OMat: up to 12 hops that still have no saddle, and may decide the easiest path or the barrier that was asked for, get such bands from two starts, and keep the lower. Those have 7 to 35 images between their ends, whatever number the run has set, and springs of 5 eV/Å². FIRE moves them whole for up to 250 steps, and only then do their top images climb, by BFGS. They are given up 220 minutes into the search, and in this potential the search's other two limits on time are 180 minutes longer than usual.", "Fixed settings of DFT's correction of a hop: it takes up to 10 quasi-Newton steps, which start from the potential's force constants and move no atom over 0.2 Å. They end once the next is predicted to change the energy by under 0.02 eV, or 0.06 after the last that is allowed, and that change is added. A saddle whose first forces reach 0.15 eV/Å (rms) is also tested by a step off it, if any step is left.", "The values leave out spin–orbit coupling.", "The remaining notes are on the crystal's structure and ground state.", "r²SCAN puts the magnetic metals Cr, Fe and Co too low in energy beside many of their compounds, so one that has been made can seem unstable, most of all where that element is among its competing phases.", "r²SCAN can give a metal moments that are too large, or that the real one lacks, and can choose the wrong order."], "caution": "Some of these results are doubtful; see the notes after them.", "structure": {"cell": {"a": 7.643}, "sites": [["Co", "4a", 0, 0, 0], ["Ir", "4b", 0.5, 0.5, 0.5], ["Ir", "24d", 0, 0.25, 0.25]], "relaxed_in": "r²SCAN", "starting_structure": "a calculated one from the Alexandria database"}, "values": {"barrier_eV": 2.52, "path_crosses_the_crystal": "in all three directions", "hops_calculated_in_DFT": [{"between": "Ir2 and Ir2", "length_Å": 2.7, "direction": "along ⟨110⟩", "saddle_above_the_lowest_form_eV": 2.52}, {"between": "Ir2 and Ir1", "length_Å": 2.7, "direction": "along ⟨110⟩", "saddle_above_the_lowest_form_eV": 3.15}], "energy_above_the_lowest_form_eV": {"Ir2": 0.0, "Ir1": 0.43}, "neighbours_of_the_moving_atom": {"at_the_limiting_saddle": "1 Co at 2.36 Å and 5 Ir at 2.49 to 2.82 Å", "nearest_other_atom_there": "Ir at 3.10 Å", "nearest_Co_there_had_they_not_moved": "2.18 Å", "nearest_Co_when_it_is_on_its_lattice_site": "2 at 2.70 Å"}, "by_the_learned_potential_alone": {"barrier_without_size_correction_eV": 2.15, "energies_along_the_limiting_hop_without_size_correction_eV": [0.0, 0.56, 1.62, 2.15, 1.63, 0.56, 0.0], "limiting_hop_bows_by_Å": 0.1}}, "ground_state": {"method": "r²SCAN", "program": "dft", "energy_above_hull_meV_per_atom": 1, "magnetic_order": "ferromagnetic", "kind_of_order_is_decided_in_this_method": false}, "notes_on_the_results": {"notes": ["As the potential relaxes it in this supercell, without DFT, the vacancy is lowest at Ir2. It is 0.10 eV higher at Ir1.", "For the other form, DFT's energy is that of a structure which the potential relaxed and DFT didn't, since DFT's forces on it were already small. Only hops between Ir's own sites were tried, though in an alloy a path through another element's may be lower.", "The barrier isn't corrected for the strain between the defect and its periodic copies, which is often worth 0.1 eV. The potential's correction, from a cell of 256 atoms (15.3 Å), wasn't applied, since the potential misses r²SCAN's energy for a form or saddle here by over 0.2 eV. The potential's own barrier is about the same in both cells, at 2.15 and 2.19 eV.", "The supercell's net moment is 27.3 μB with the vacancy at rest, and 27.5 at the saddle, where the moving Ir has 0.3. Each was started from one pattern of spins, and other states of the spins or orbitals, which weren't searched, could shift the barrier.", "On the potential's vacancy and saddle, r²SCAN found forces of 0.14 eV/Å (rms). Relaxing them in r²SCAN moved atoms by up to 0.08 Å. That took 1 step for the vacancy and 1 step for the saddle.", "In the supercell the potential has 2.15 eV for the saddle that limits its own easiest path, and on the same structures, with no atom moved, a second potential, MACE-MPA-0, has 2.08 eV.", "The search follows a limited number of forms and hops, and can miss a lower path. Of 4 candidate hops, 2 were followed to a saddle. The search dropped 2 of the 4 beforehand, for lying over about 5 eV halfway or for sliding to another resting place.", "The remaining notes are on the crystal's structure and ground state.", "The magnetic order is undecided, since the lowest states are too close to rank with confidence."]}, "run_times": {"this_property": ["The learned potential PET-OMat, relaxations and nudged elastic bands for a vacancy's hops, then single points of the smaller cell in MACE-MPA-0 (63 atoms, at least 2 paths, minima and saddles relaxed again with 255 atoms): 2.1 min on 16 vCPUs (AMD EPYC).", "The learned potential PET-OMat, finite-difference Hessian to precondition DFT's steps, 4 runs (63 atoms): 25 to 35 s each on 4 vCPUs, summing to 1.9 min.", "r²SCAN single point, 8 runs (63 atoms, 4×4×4 k-mesh, spin-polarised): 36 s to 12 min each on 16 vCPUs, summing to 34 min.", "Together these used 9.9 vCPU-hours."]}}